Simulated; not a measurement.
{"formula": "PdGaTeO6", "space_group": "C2/c", "property": "magnetic ground state among collinear orders", "method": {"name": "r²SCAN", "program": "dft", "known_error": "On insulators without a U in our tests, it told rightly whether a magnet has a net moment or is an antiferromagnet in 124 of 135, missed measured ordered moments by 0.4 μB on average, and gave an order to 9 of 22 that really have none. Its competing phases and elements may have used any of our builds. Put on one zero, their energies agreed within 0.13 meV per atom in nine of ten, but about one magnetic run in fifty ended in another state."}, "notes": ["The moments are spins alone, and a site's is that within a sphere whose radius is about 0.4 of its atom's shortest bond.", "A label such as O3 counts that element's sites, in the structure's order.", "The values with spin–orbit coupling rest on a further run, with no atom moved and the spins started along c. All the others leave it out."], "caution": "Some of these results are doubtful; see the notes after them.", "values": {"magnetic_order": "ferromagnetic", "kind_of_order_is_decided_in_this_method": false, "net_moment_μB_per_formula_unit": 1.0, "magnetisation_T": 0.12, "site_moments_μB": {"Pd": 0.63, "O3": 0.09}, "with_spin_orbit": {"sizes_of_spin_moments_μB": {"Pd": 0.62}, "net_spin_moment_μB_per_formula_unit": 1.0}, "without_it_on_the_same_k_points": {"sizes_of_spin_moments_μB": {"Pd": 0.63}, "net_spin_moment_μB_per_formula_unit": 1.0}, "list_of_orders_from_another_structure_or_filling": [{"order": "parallel spins", "energy_meV_per_magnetic_atom": 0}, {"order": "spins opposed in half of the Pd–Pd pairs at 4.40 Å and 2/3 at 5.08 Å", "energy_meV_per_magnetic_atom": 11.3}, {"order": "spins opposed in all of the Pd–Pd pairs at 4.40 Å and 2/3 at 5.08 Å", "energy_meV_per_magnetic_atom": 34}, {"order": "spins opposed in half of the Pd–Pd pairs at 4.40 Å and none at 5.08 Å", "energy_meV_per_magnetic_atom": 34}]}, "structure": {"cell": {"a": 5.066, "b": 8.827, "c": 8.839, "beta": 91.9}, "sites": [["Pd", "4a", 0, 0, 0], ["Ga", "4e", 0, 0.3452, 0.25], ["Te", "4e", 0, 0.6792, 0.25], ["O", "8f", 0.1503, 0.4872, 0.8695], ["O", "8f", 0.1743, 0.1639, 0.8715], ["O", "8f", 0.189, 0.1888, 0.3639]], "relaxed_in": "r²SCAN", "starting_structure": "a calculated one from the Alexandria database"}, "ground_state": {"method": "r²SCAN", "program": "dft", "energy_above_hull_meV_per_atom": 85}, "notes_on_the_results": {"notes": ["By their coarse meshes of k-points, the list's energies can be several meV off.", "The runs in the list of orders had another structure, spin state or filling of the orbitals than the ground state, so their energies don't measure the coupling of its spins.", "The crystal's relaxation began in space group P-31c with 18 atoms in the primitive cell, and didn't keep that symmetry.", "The magnetic order is undecided, since the lowest states are too close to rank with confidence. One of them has opposed spins and no net moment, and the values are for another.", "This is the lowest state found from nine collinear starts. The list's distances and energies, per Pd, are from rougher runs with fewer k-points, on the structure to which parallel spins first relaxed. With the two compared states relaxed and with the full k-points, the best other state lies 0.9 meV per Pd higher. The gap depends on the order: in r²SCAN and on the same k-points, another state, with opposed spins and no net moment, has a gap that is 0.27 eV wider. The list leaves out further states, from +34 up.", "Parallel spins gain 74 meV per Pd by a distortion that changes the crystal's symmetry, to which an opposed order led, and the comparison allows for that.", "Without a U, the gap in r²SCAN of a compound with moments on an open d shell can be several times too narrow."]}}